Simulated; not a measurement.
{"formula": "NaFe(SO4)F", "space_group": "C2/c", "property": "altermagnetism and spin splitting", "method": {"name": "r²SCAN+U (U = 2.5 eV on Fe)", "program": "dft", "known_error": "Its classing of a given order agreed with a second analysis for all 137 antiferromagnets in our tests, so it is as sure as the calculated order and structure."}, "notes": ["The remaining notes are on the crystal's structure and ground state.", "In our tests on oxides, the gap in r²SCAN with a U missed measured ones by 0.5 eV on average, and was about as often too wide as too narrow.", "r²SCAN+U can choose the wrong magnetic order, or give one to a crystal that really has none."], "values": {"is_altermagnet": false, "largest_spin_moment_within_a_sphere_μB": 3.4, "best_other_order_less_best_altermagnet_meV_per_magnetic_atom": -0.6}, "structure": {"cell": {"a": 6.647, "b": 8.715, "c": 7.199, "beta": 113.37}, "sites": [["Na", "4e", 0, 0.3388, 0.25], ["Fe", "4a", 0, 0, 0], ["S", "4e", 0, 0.6814, 0.25], ["O", "8f", 0.1108, 0.2209, 0.6497], ["O", "8f", 0.1615, 0.4191, 0.9032], ["F", "4e", 0, 0.0881, 0.25]], "relaxed_in": "r²SCAN+U (U = 2.5 eV on Fe)", "starting_structure": "a calculated one from the Materials Project"}, "ground_state": {"method": "r²SCAN+U", "program": "dft", "energy_above_hull_meV_per_atom": 0, "magnetic_order": "antiferromagnetic"}, "notes_on_the_results": {"notes": ["In the calculated order, spins are opposed in all of the Fe–Fe pairs at 3.60 Å. The real crystal's pattern can be another.", "It isn't an altermagnet, since a translation takes one spin's atoms to the other's, which makes the two spins' bands the same at every k-point. Of the orders that were searched, the best altermagnet lies 0.6 meV per Fe higher. That compares the best order of each sort on the structure and k-points of the search's rougher runs, and so leaves out what each gains by relaxing."]}}